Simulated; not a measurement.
{"formula": "YCo9Si4", "space_group": "I4/mcm", "property": "Bader charges", "method": {"name": "r²SCAN, with Bader's analysis of the density", "program": "our DFT code", "known_error": "In our tests on over 100 crystals, our DFT code's and VASP's mean charges of an element differed by 0.01 e in the median, and by about 0.3 e at most, in perchlorates, where our DFT code's match a calculation with all the electrons."}, "notes": ["Sites are numbered by element in the order of the structure's list, and are given only where an element's atoms differ by 0.05 e or more.", "A Bader charge is not an oxidation state: in a salt it's usually smaller, and in an alloy it also counts how the atoms share the space.", "Our own script averages the atoms' charges, and gives any maximum of the density on a bond between two like atoms of a non-metal or metalloid to those atoms.", "Electrons between the atoms, as in an electride, count as an atom's unless the density has a maximum there.", "The remaining notes are on the crystal's structure and ground state.", "r²SCAN puts the magnetic metals Cr, Fe and Co too low in energy beside many of their compounds, so one that has been made can seem unstable, most of all where that element is among its competing phases.", "r²SCAN can give a metal moments that are too large, or that the real one lacks, and can choose the wrong order."], "values": {"mean_charges_e": {"Y": 1.83, "Co": -0.27, "Si": 0.16}, "charges_of_unlike_sites_e": {"Co1": -0.4, "Co2": -0.14, "Co3": -0.37}, "mean_basin_volumes_Å3": {"Y": 14.3, "Co": 11.7, "Si": 12.2}}, "structure": {"cell": {"a": 7.645, "c": 11.542}, "sites": [["Y", "4a", 0, 0, 0.25], ["Co", "4d", 0, 0.5, 0], ["Co", "16k", 0.0685, 0.196, 0], ["Co", "16l", 0.1297, 0.6297, 0.3194], ["Si", "16l", 0.1672, 0.6672, 0.1247]], "relaxed_in": "r²SCAN", "starting_structure": "a calculated one from the Materials Project"}, "ground_state": {"method": "r²SCAN", "program": "our DFT code", "energy_above_hull_meV_per_atom": 9, "magnetic_order": "ferromagnetic"}, "run_times": {"this_property": ["Our DFT code, r²SCAN single point with Bader charges (28 atoms, 400 k-points, spin-polarised): 2.0 min on 16 vCPUs (AMD EPYC)."]}}